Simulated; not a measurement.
{"material": "amorphous Co₆₆B₂₈C₆", "nominal_atomic_percent": {"B": 28.0, "C": 6.0, "Co": 66.0}, "how_its_cells_were_made": "The learned potential PET-OMat-S 1.0 cooled 4 melts of about 100 atoms (starting temperature 2200 to 2500 K) at 62 to 68 K/ps, with its pressure corrected to DFT's, to 45% of their starting temperature, and then to 300 K in a few ps. VASP, in r²SCAN at one k-point, with collinear spin from a ferromagnetic start, then relaxed each glass's atoms and volume at 0 K. So fast a quench leaves more disorder than a real glass has, and the composition may really crystallise or unmix.", "cell": "Number 1 of 4. One cell's values scatter about the glass's.", "atoms_in_the_cell": {"B": 28, "C": 6, "Co": 66}, "structure": {"method": "A learned potential's quench, relaxed in r²SCAN by VASP.", "cubic_cell_side_angstrom": 9.64, "positions_angstrom": {"B": [[0.85, 7.02, 8.47], [2.68, 1.48, 4.0], [0.68, 3.94, 3.12], [6.74, 8.2, 4.02], [4.41, 0.86, 0.0], [2.57, 4.98, 5.59], [3.71, 2.04, 1.2], [1.22, 1.01, 0.02], [3.43, 2.2, 7.02], [7.79, 1.19, 8.63], [1.89, 0.41, 8.15], [0.95, 7.72, 2.8], [9.22, 6.17, 4.94], [7.21, 1.97, 2.82], [7.73, 8.75, 5.52], [5.16, 3.12, 1.12], [8.11, 9.08, 9.62], [2.79, 5.68, 1.66], [0.12, 6.18, 0.38], [4.77, 8.85, 0.72], [6.03, 5.82, 1.4], [5.13, 9.1, 4.05], [4.87, 2.86, 6.17], [4.46, 5.88, 8.52], [9.1, 3.3, 0.36], [7.55, 5.13, 8.42], [6.21, 5.07, 4.18], [3.29, 6.26, 4.52]], "C": [[6.56, 8.12, 8.12], [1.97, 3.93, 9.03], [3.93, 8.34, 6.85], [1.23, 8.71, 5.7], [5.8, 5.78, 5.88], [0.54, 2.14, 6.05]], "Co": [[1.0, 9.41, 1.67], [4.1, 2.88, 3.06], [6.59, 7.44, 0.38], [9.63, 5.89, 2.9], [5.77, 8.75, 6.21], [2.92, 2.99, 5.28], [4.51, 1.13, 5.05], [3.78, 6.44, 6.6], [8.82, 8.14, 3.87], [5.3, 2.39, 8.4], [0.09, 1.47, 7.84], [5.37, 8.03, 2.38], [6.99, 2.33, 0.7], [1.64, 7.21, 0.97], [8.61, 5.21, 6.7], [7.9, 3.17, 8.35], [6.52, 3.97, 2.35], [5.14, 6.96, 4.5], [1.78, 2.07, 1.92], [2.84, 9.19, 0.15], [7.91, 9.21, 7.5], [1.41, 9.39, 3.95], [6.26, 6.33, 7.58], [7.33, 9.42, 1.87], [6.2, 2.87, 4.53], [8.46, 2.84, 5.95], [1.42, 6.98, 4.7], [5.8, 4.63, 9.43], [1.98, 0.91, 6.13], [8.88, 7.69, 1.36], [3.92, 0.41, 7.65], [7.35, 6.73, 5.35], [0.8, 2.22, 4.18], [8.82, 3.12, 2.26], [1.11, 4.51, 1.2], [4.64, 5.41, 2.76], [2.08, 8.25, 7.31], [2.75, 2.11, 9.04], [3.81, 4.13, 7.57], [9.26, 0.43, 5.51], [3.05, 7.4, 2.89], [6.6, 1.47, 6.66], [3.42, 0.18, 2.64], [1.3, 5.84, 6.87], [6.2, 0.13, 9.18], [4.23, 6.67, 0.74], [2.47, 4.74, 3.41], [0.68, 4.44, 5.07], [9.02, 0.87, 3.03], [8.1, 4.45, 4.22], [4.71, 7.93, 8.45], [9.41, 7.69, 6.39], [2.47, 5.78, 8.9], [0.16, 4.74, 8.68], [3.41, 8.58, 5.07], [6.42, 4.07, 6.66], [5.42, 1.07, 1.97], [9.07, 1.26, 0.61], [7.2, 6.44, 2.88], [0.35, 8.88, 8.99], [8.45, 6.97, 8.57], [6.91, 0.55, 4.27], [4.51, 4.66, 5.09], [8.05, 5.16, 0.78], [3.47, 4.06, 0.67], [1.49, 3.38, 7.17]]}}, "density": {"method": "The volume that VASP's r²SCAN gave after the learned potential's quench.", "known_error": "Against 31 measured amorphous metals it was 3% high on average, and its root-mean-square error in a change was 9%.", "g_per_cm3": 7.9}}